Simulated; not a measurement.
{"film": "amorphous In–Zn oxide (In:Zn = 1:5)", "defect": "one F in place of an O", "series": "F atoms in place of O in amorphous In–Zn oxide (In:Zn = 1:5), from site to site", "method": "Plane-wave PAW DFT in our DFT code, at the one k-point (¼, ¼, ¼) and at the film's own fixed lattice. r²SCAN found the structures, with the middle of a smooth cutoff at 330 eV in the searches and then at 540 eV. HSE06, DD-PBE0 and HISS are single points at those structures, at 510 eV. DD-PBE0 has 1/ε∞ = 0.253 of exact exchange, by the film's calculated ε∞, and HISS is a double range-separated hybrid. An even number of electrons was relaxed without spin, and then tested for a lower magnetic state in r²SCAN, but not in the hybrids. \"HSE06, relaxed\" is no single point, but has each structure converged again in HSE06. At each charge DFT relaxed starting structures about the site. Where a first round of those gave a form of the wanted sort, with an even number of electrons, a learned potential proposed more. The lowest form of that sort was taken, which needn't be the lowest in the cell. Where hops were searched, it then settled, step by step, into any lower minimum that it reaches with its charge kept, either over less than 0.2 eV or, if that minimum is no hop away, by a way no higher than its lowest hop. The film wasn't annealed about it. At +1 it's the ion F⁻ at the chosen O's site, or within 2.5 Å of it. At −1, r²SCAN searched for a form that traps two further electrons on metals, of which one lies within 4.2 Å of that site or of the ion. Where there is none, or the level (+1/−1) lies over the conduction edge, it's a shallow donor as far as this search shows, and any such trap is at most metastable. Its starts had the ion at or beside its site, so that form and level are for an ion that has had no time to diffuse away. Parting into a neutral vacancy and a distant ion is often lower, and is estimated apart, where both were calculated. That adds the vacancy's formation energy to that of the added ion that is its cell's lowest in r²SCAN, with no interaction or barrier. Charge 0 wasn't searched, since all three traps of one electron that we tested gave it to the band in a larger cell. A formation energy has the Fermi level at the same method's conduction edge, counts F from ½F₂ and O from ½O₂ at rest, and has Kumagai and Oba's correction for a charge's images. A level (q/q′) is the Fermi level at which those charges' lowest forms tie. Unless they say otherwise, levels are counted from the same method's conduction edge in the perfect cell, with its atoms at rest, so a positive one is in the band. The valence edge is that cell's highest filled level, and a level under it means that the holes would rather be in the band. Two charges' forms may lie at different places, and what is calculated from both then includes the energy of that move. The edges are from a 2×2×2 mesh through Γ. Electrons that spread over more than a quarter of the atoms are the band's, and give no value. Atoms' charges and spins, lengths and harmonic wavenumbers are r²SCAN's, the last with all but the defect's own atoms held. A free energy adds the ideal gases, those atoms' modes and an O₂'s spin states, less the chosen O's three modes for each O of the film that those atoms include or replace, and no other change in the film's vibrations or edges. To see whether the glass itself had relaxed, each of r²SCAN's forms was undone and relaxed, which can miss a gain. A form one hop away wasn't, and may include one. It's the end of a hop that was recorded, and others may end lower. In, Ga and Zn count as bonded to O, F or N within 2.65, 2.35 and 2.5 Å, and to Cl within 0.35 more. Two anions are bonded within 2.1 Å, or 2.3 with Cl. A metal's count of O leaves out an added O₂. Its bond to O is broken or made if it passes that length by 0.15 Å on both sides. Coordinates are in Å from the middle of the defect's anions, or from the O that has most of a lone hole, as are a form's distances to the chosen site and to other forms. The film's change leaves out any atom that is added or taken out, with its bonds.", "film's_making": "The film is modelled by 6 cubic, periodic and stoichiometric cells of 150 atoms, with no surface and no hydrogen of their own. A learned potential cooled each from a melt, at 30 K/ps from 1,900 to 700 K, at no pressure. Most compositions were cooled more slowly, but those like this one then tend to crystallise. 2 more of this film's cells were dropped for beginning to crystallise. r²SCAN relaxed the cells to zero pressure, though a cube keeps a shear stress of about 1 GPa, and aged them: it put a vacancy (neutral, and +2) or a proton at each O, or a hydride beside each metal atom, relaxed, undid that and relaxed again, and kept any form that was over 0.04 eV lower with no O–O or metal–metal bond. A wider search can still find lower ones. A sputtered or ALD film isn't made so, and its structure may differ.", "known_errors": "At 30 sites of ten such defects in three compositions, r²SCAN's search was repeated with up to twice the starts and other random shakes. Of their 55 forms, 51 kept their energy within 0.05 eV. The other four differed by 0.3 to 0.5 eV (20 to 35% of r²SCAN's mean gap), two each way, so a search can miss a lower form. The two that fell were among the five traps beside F or Cl, so the level (+1/−1) may well be too high, there by 0.15 eV. In cells four times as large, relaxed again in r²SCAN at the lower cutoff and with no new search, 55 formation energies moved by 0.13 eV, and 39 levels by 0.12 (root mean squares; both about 9% of that gap). Those of charged added O, of two holes and of two trapped electrons moved by up to 0.5. At the same structures, 16 r²SCAN levels differed in VASP by 0.04 eV, and 47 formation energies by 0.08 (root mean squares; 3 and 6% of that gap). From each method's conduction edge, 27 two-electron levels of added O, and of N, F or Cl in an O's place, lay on average 0.60 eV higher in r²SCAN than in the RPA with G₀W₀'s edge, and 0.42 higher in HSE06 (20 and 14% of G₀W₀'s gap). DD-PBE0's and HISS's differed from the RPA's by 2 and 4% of it (root mean squares).", "lab_check": "No energy or level of this defect in an amorphous film was compared with a measurement, so those and their trends with composition are unchecked. In crystals, the enthalpies of making ZnF₂ and GaF₃ from their metals' oxides and F₂, with O₂ given off, were compared with measured ones, at 298 K and with r²SCAN's harmonic modes. HSE06's were 2.5% off (0.05 eV for each F; a root mean square), within our bar of 0.2 eV, r²SCAN's and DD-PBE0's 3%, and HISS's 6%. In crystalline In₂O₃ and ZnO, r²SCAN's search found no form that traps further electrons. That agrees with measured films of In₂O₃ and (Mg,Zn)O, in which F is a shallow donor, though most of their F gives no carrier. HSE06's gap of amorphous InGaZnO₄ is 21% under measured ones, and DD-PBE0's and HISS's are 8 to 9% over.", "cell": {"atoms": "In12 Zn60 O78", "side_Å": 12.22, "film's_density_g/cm³": 5.92}, "site": "cell 6, site 120 (Zn4), an O that was chosen at random, apart from its cell's others", "that_O_in_the_perfect_film": {"its_metals_(and_how_many_O_each_has)": "Zn at 1.96 Å (4 O), Zn at 1.99 Å (4 O), Zn at 2.01 Å (4 O), Zn at 2.09 Å (4 O)", "Bader_charge_e": -1.29, "electron's_potential_energy_over_the_mean_at_O_eV": 0.04, "atoms_within_3.5_Å_of_it_xyz": "O 0.00 0.00 0.00; Zn -0.78 1.77 -0.29; Zn 1.95 0.19 -0.34; Zn 0.17 0.02 2.01; Zn -0.69 -0.28 -1.95; Zn -1.86 -1.54 0.81; O -2.44 -0.74 -0.95; O 2.14 1.71 0.85; O 1.79 -0.06 -2.34; O -0.86 1.70 -2.35; O -1.69 -0.48 2.54; O 1.72 -1.13 2.43; O -0.50 -2.90 1.31; O 2.77 -1.65 -0.32; O -2.58 1.93 0.50; In 1.59 -2.75 0.97; O 0.24 1.69 3.04"}, "cell's_gap_eV": {"r²SCAN": 0.99, "HSE06": 2.12, "DD-PBE0": 2.84, "HISS": 3.03, "HSE06, relaxed": 2.14}, "calculated_static_permittivity_in_the_correction": 12.1, "charges": [{"charge": "+1", "starting_structures": "26", "it_is": "a fluoride ion", "its_anions": [{"atom": "F", "its_metals_(and_how_many_O_each_has)": "Zn at 1.96 Å (3 O), Zn at 2.17 Å (4 O), Zn at 2.20 Å (5 O), Zn at 2.39 Å (4 O)", "Bader_charge_e": -0.8}], "from_the_chosen_site_Å": 0.33, "film's_change": {"furthest_move": "O by 1.49 Å", "move_over_0.5_Å": "17 O and 8 Zn", "bonds_broken": "2 In–O and 11 Zn–O", "bonds_made": "3 In–O and 13 Zn–O"}, "atoms_within_3.5_Å_xyz": "F 0.00 0.00 0.00; Zn -0.91 1.61 -0.64; Zn 0.30 -0.13 2.15; Zn 2.12 -0.34 -0.45; Zn -0.55 -0.77 -2.20; O 2.02 -0.90 1.51; Zn -1.81 -1.90 0.63; O -2.13 -1.23 -1.19; O -1.62 -0.65 2.15; O 2.21 1.64 -0.50; O 1.43 -0.96 -2.22; O -0.92 1.22 -2.52; O 0.80 1.82 2.23; O -2.71 1.65 0.18; Zn 1.34 2.93 0.64; O -0.27 -3.22 0.87", "its_own_atoms'_wavenumbers_cm⁻¹": [377, 262, 236], "formation_energy_eV": {"r²SCAN": -2.05, "HSE06": -1.79, "DD-PBE0": -1.47, "HISS": -1.39, "HSE06, relaxed": -1.76}, "of_which_the_images'_correction_in_r²SCAN_eV": 0.08, "to_add_for_a_free_energy_eV": {"against": "1 bar of F₂ and 0.2 bar of O₂"}}, {"charge": "−1", "starting_structures": "43, of which 30 shared their charge with a band, or had no bond to hold it", "it_is": "a fluoride ion, with two electrons trapped near it", "its_anions": [{"atom": "F", "its_metals_(and_how_many_O_each_has)": "Zn at 2.00 Å (3 O), Zn at 2.00 Å (3 O), Zn at 2.37 Å (4 O), Zn at 2.40 Å (3 O)", "Bader_charge_e": -0.8}], "trapped_electrons": {"of_the_highest_filled_level": "Zn with 2 O has 17% (and gains 0.60 e), Zn with 3 O has 10% (and gains 0.31 e), Zn with 3 O has 9% (and gains 0.29 e)", "closest_of_those_metals": "Zn–Zn at 2.45 Å, against 2.87 in the perfect film"}, "from_the_chosen_site_Å": 0.4, "film's_change": {"furthest_move": "O by 2.47 Å", "move_over_0.5_Å": "3 O and 5 Zn", "bonds_broken": "1 In–O and 7 Zn–O", "bonds_made": "2 In–O and 6 Zn–O"}, "atoms_within_3.5_Å_xyz": "F 0.00 0.00 0.00; Zn -0.94 1.64 -0.66; Zn 0.01 -0.29 1.98; Zn -0.79 -0.99 -2.00; Zn 2.30 0.09 -0.69; O 2.09 1.49 0.63; O 0.52 -2.29 -1.32; O -2.45 -1.20 -0.89; O -1.01 1.03 -2.49; O 1.60 -1.36 2.21; Zn -2.07 -2.12 0.84; O -2.65 1.55 0.36; O -1.78 -0.90 2.44; In 1.40 -2.82 0.63; O 0.07 1.37 2.93; O 2.93 -1.76 -0.36", "its_own_atoms'_wavenumbers_cm⁻¹": [365, 282, 215], "trapped_electrons'_Kohn–Sham_level_from_the_conduction_edge_eV": {"r²SCAN": -0.43, "HSE06": -1.14, "DD-PBE0": -1.82, "HISS": -1.73, "HSE06, relaxed": -1.07}, "formation_energy_eV": {"r²SCAN": 1.04, "HSE06": 0.92, "DD-PBE0": 0.6, "HISS": 0.65, "HSE06, relaxed": 0.9}, "of_which_the_images'_correction_in_r²SCAN_eV": 0.08, "to_add_for_a_free_energy_eV": {"against": "1 bar of F₂ and 0.2 bar of O₂"}}], "between_the_charges'_forms_in_r²SCAN_Å": {"+1 and −1": 0.3}, "levels_from_the_conduction_edge_eV": {"(+1/−1)": {"r²SCAN": 1.55, "HSE06": 1.35, "DD-PBE0": 1.04, "HISS": 1.02, "HSE06, relaxed": 1.33}}, "stablest_of_these_charges_at_the_conduction_edge,_before_any_hop": {"r²SCAN": "+1", "HSE06": "+1", "DD-PBE0": "+1", "HISS": "+1", "HSE06, relaxed": "+1"}, "those_methods_agree_on_it": true, "formation_energy_of_this_site's_bare_vacancy,_before_any_settling_elsewhere,_by_charge_eV": {"+2": {"r²SCAN": 2.62, "HSE06": 2.78, "DD-PBE0": 3.42, "HISS": 3.78, "HSE06, relaxed": 2.78}, "0": {"r²SCAN": 3.54, "HSE06": 3.37, "DD-PBE0": 3.39, "HISS": 3.81, "HSE06, relaxed": 3.36}}, "energy_of_filling_it_from_½F₂,_with_electrons_at_the_conduction_edge_eV": {"from charge 0 to +1": {"r²SCAN": -5.59, "HSE06": -5.16, "DD-PBE0": -4.87, "HISS": -5.21, "HSE06, relaxed": -5.12}, "from charge +2 to +1": {"r²SCAN": -4.67, "HSE06": -4.56, "DD-PBE0": -4.9, "HISS": -5.17, "HSE06, relaxed": -4.55}}, "if_it_parts_into_that_vacancy_and_a_distant_ion": {"added_ions_compared_in_this_cell": 2, "formation_energy_of_the_lowest_at_−1_eV": {"r²SCAN": -3.29, "HSE06": -3.3, "DD-PBE0": -3.63, "HISS": -4.06, "HSE06, relaxed": -3.31}, "its_sum_with_the_neutral_vacancy's_eV": {"r²SCAN": 0.24, "HSE06": 0.07, "DD-PBE0": -0.24, "HISS": -0.25, "HSE06, relaxed": 0.04}, "that_sum_over_the_searched_form_at_−1_eV": {"r²SCAN": -0.8, "HSE06": -0.85, "DD-PBE0": -0.84, "HISS": -0.89, "HSE06, relaxed": -0.85}, "level_(+1/−1)_with_that_sum,_from_the_conduction_edge_eV": {"r²SCAN": 1.15, "HSE06": 0.93, "DD-PBE0": 0.62, "HISS": 0.57, "HSE06, relaxed": 0.9}, "note": "The bare vacancy is shallow in r²SCAN, so the band may take its electrons."}, "notes": ["At charge +1, this is the form into which it settled while its hops were searched, 0.70 eV under the first search's lowest in r²SCAN. ", "At charge −1, in r²SCAN, the highest filled level lies within 0.55 eV of the conduction edge, so in a larger cell the band may take its electrons.", "At charge +1, the film doesn't go back once the defect is undone, but in r²SCAN stays 0.07 eV over where it began.", "At charge −1, the film doesn't go back once the defect is undone, but in r²SCAN stays 0.07 eV over where it began.", "In r²SCAN, HSE06, DD-PBE0, HISS and relaxed HSE06 it's a shallow donor here, unless the ion can leave its site behind, and this form at −1 is at most metastable."], "note_on_the_runs": "A run of rough relaxations has up to four, with the time of all and the steps of the longest.", "run_times": ["rough r²SCAN relaxations of a search, in our DFT code, 36 runs (150 atoms): 95 to 2,507 s each on 4 vCPUs (AMD EPYC, AMD EPYC 9755, Intel Xeon).", "relaxations with a learned potential, and not DFT (150 atoms): 6 s on one shared H100.", "r²SCAN relaxation and single point, in our DFT code, 6 runs (150 atoms): 115 to 511 s each on 8 vCPUs (AMD EPYC, AMD EPYC 9755, Intel Xeon).", "single points in HSE06, DD-PBE0, HISS, with the search for lower states, in our DFT code, 3 runs (150 atoms): 36 to 40 s each on one H100.", "HSE06 relaxation and single point, in our DFT code, 3 runs (150 atoms): 21 to 25 s each on one H100.", "r²SCAN force constants by finite differences, in our DFT code, 4 runs (150 atoms): 145 to 191 s each on 8 vCPUs (AMD EPYC).", "the molecule F₂ in each method, with its modes, in our DFT code (2 atoms): 143 s on 8 vCPUs (AMD EPYC).", "the molecule O₂ in each method, in our DFT code (2 atoms): 44 s on one H200.", "rough r²SCAN relaxations of a search, in our DFT code (150 atoms): 28 s on 8 vCPUs (AMD EPYC).", "single points in HSE06, DD-PBE0, HISS, with the search for lower states, in our DFT code (150 atoms): 672 s on 16 vCPUs (Intel Xeon).", "HSE06 relaxation and single point, in our DFT code (150 atoms): 268 s on 16 vCPUs (AMD EPYC).", "single points in r²SCAN, HSE06, DD-PBE0, HISS, with the search for lower states, in our DFT code (150 atoms): 3,629 s on 16 vCPUs (AMD EPYC).", "single points in HSE06, with the search for lower states, in our DFT code (150 atoms): 1,256 s on 16 vCPUs (AMD EPYC)."]}